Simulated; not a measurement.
{"formula": "GdCu2In", "space_group": "Fm-3m", "property": "relaxed structure and formation energy", "method": {"name": "r²SCAN", "program": "dft", "known_error": "On alloys and other crystals with few anions or none in our tests, it missed measured formation enthalpies by 0.05 eV per atom and volumes by 1.5% on average. Its competing phases and elements may have used one too. Put on one zero, their energies agreed within 0.13 meV per atom in nine of ten, but about one magnetic run in fifty ended in another state."}, "notes": ["A learned potential took the relaxation's first steps, and DFT finished it. No distortion of lower symmetry was looked for, except any that an order of spins or orbitals brings, so the crystal may be unstable against one.", "The hull is built from a list of measured and predicted phases of these elements, in the same method. Most of those were relaxed by a learned potential and then loosely by DFT, which in a few left the potential's cell as it was.", "In our tests the cohesive energies of 22 transition metals missed by 0.4 eV per atom on average, and a compound carries its elements' errors in proportion.", "The states at the Fermi level are averaged over about 0.1 eV.", "The formation energy is relative to ferromagnetic hcp Gd, fcc Cu and tetragonal In.", "Our list of phases has no other structure of this formula, so none was compared.", "r²SCAN can choose the wrong magnetic order in a metal."], "structure": {"cell": {"a": 6.635}, "sites": [["Gd", "4a", 0, 0, 0], ["Cu", "8c", 0.25, 0.25, 0.25], ["In", "4b", 0.5, 0.5, 0.5]], "relaxed_in": "r²SCAN", "before_relaxation": {"source": "a measured one from the Crystallography Open Database", "space_group": "Fm-3m", "cell": {"a": 6.643}, "sites": [["Gd", "4a", 0, 0, 0], ["Cu", "8c", 0.25, 0.25, 0.25], ["In", "4b", 0.5, 0.5, 0.5]]}}, "values": {"formation_energy_eV_per_atom": -0.324, "energy_above_hull_meV_per_atom": 41, "cohesive_energy_eV_per_atom": 3.88, "band_gap_eV": 0.0, "states_at_fermi_level_per_eV_per_atom": 0.35, "unenhanced_sommerfeld_coefficient_mJ_per_K2_per_mol_of_atoms": 0.81, "density_g_per_cm3": 9.08, "volume_Å3_per_atom": 18.26, "magnetic_order": "antiferromagnetic", "kind_of_order_is_decided_in_this_method": true, "net_moment_μB_per_formula_unit": 0.0, "dimensions_of_bonding": 3, "is_polar": false, "nearest_neighbours_Å": {"Cu–In": 2.87, "Gd–Cu": 2.87}, "neighbours": {"Gd": "8 Cu at 2.87 Å and 6 In at 3.32 Å", "Cu": "4 Gd at 2.87 Å, 4 In at 2.87 Å and 6 Cu at 3.32 Å", "In": "8 Cu at 2.87 Å and 6 Gd at 3.32 Å"}, "lowest_mixture_of_other_formulas": [{"formula": "GdCu4In", "space_group": "F-43m", "share_of_atoms": 0.5, "formation_energy_eV_per_atom": -0.275, "structure_is_from": "the Materials Project"}, {"formula": "GdCuIn", "space_group": "P-62m", "share_of_atoms": 0.5, "formation_energy_eV_per_atom": -0.454, "structure_is_by_analogy": true}], "energy_above_that_mixture_meV_per_atom": 41}, "measured": ["Measured at an unlisted temperature: a = 6.643 Å (Dwight and Kimball, Journal of the Less-Common Metals 127, 179, 1987; COD 1524283). The relaxed volume is 0.4% smaller.", "The measured magnetic order is antiferromagnetic, by neutron diffraction (Rotter et al., Physica B: Condensed Matter, 2004).", "A real order can be non-collinear, or repeat over a longer distance than any of the few arrangements that are calculated.", "Measured: volume 18.31 Å³/atom (diffraction)."], "notes_on_the_results": {"notes": ["The relaxed crystal is itself among the listed phases, one from the Materials Project, and the Materials Project or the COD lists a sample in its space group."]}, "run_times": {"relaxation_and_ground_state": ["r²SCAN single point, 7 runs (spin-polarised): from 4 s (4 atoms, 9×9×9 k-mesh, light settings) to 61 s (8 atoms, 1,728 k-points) on 4 vCPUs, summing to 2.0 min.", "r²SCAN single point (16 atoms, 864 k-points, spin-polarised): 36 s on 16 vCPUs (AMD EPYC).", "r²SCAN relaxation, 3 runs (4 atoms, spin-polarised): from 12 s (8×8×8 k-mesh, 2 steps) to 40 s (14×14×14 k-mesh, 4 steps) on 4 vCPUs, summing to 76 s.", "r²SCAN single point with band energies (16 atoms, 864 k-points, bands at 90 k-points, spin-polarised): 4.0 min on 4 vCPUs (AMD EPYC).", "Together these used 39 vCPU-minutes."]}}